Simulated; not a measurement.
{"formula": "CaZnOS", "space_group": "Pnma", "property": "relaxed structure and formation energy", "method": {"name": "r²SCAN", "program": "dft", "known_error": "On compounds other than oxides and halides in our tests, it missed measured formation enthalpies by 0.06 eV per atom and volumes by 1.6% on average. Its competing phases and elements may have used any of our builds. Put on one zero, their energies agreed within 0.13 meV per atom in nine of ten, but about one magnetic run in fifty ended in another state."}, "notes": ["A learned potential took the relaxation's first steps, and DFT finished it. No distortion of lower symmetry was looked for, except any that an order of spins or orbitals brings, so the crystal may be unstable against one.", "The hull is built from a list of measured and predicted phases of these elements, in the same method. Most of those were relaxed by a learned potential and then loosely by DFT, which in a few left the potential's cell as it was.", "The gap in r²SCAN is typically 20 to 30% too narrow, by our tests."], "structure": {"cell": {"a": 5.711, "b": 3.749, "c": 13.141}, "sites": [["Ca", "4c", 0.2479, 0.25, 0.0919], ["Zn", "4c", 0.1608, 0.25, 0.8143], ["O", "4c", 0.3143, 0.25, 0.6849], ["S", "4c", 0.2429, 0.25, 0.4171]], "relaxed_in": "r²SCAN", "before_relaxation": {"source": "a calculated one from the Open Quantum Materials Database", "space_group": "Pnma", "cell": {"a": 5.721, "b": 3.747, "c": 13.223}, "sites": [["Ca", "4c", 0.2485, 0.25, 0.0923], ["Zn", "4c", 0.1637, 0.25, 0.816], ["O", "4c", 0.3127, 0.25, 0.6844], ["S", "4c", 0.2426, 0.25, 0.4191]]}}, "values": {"formation_energy_eV_per_atom": -2.076, "energy_above_hull_meV_per_atom": 24, "cohesive_energy_eV_per_atom": 4.41, "band_gap_eV": 3.25, "gap_is_direct": true, "least_direct_gap_eV": 3.25, "density_g_per_cm3": 3.62, "volume_Å3_per_atom": 17.59, "magnetic_order": "none", "dimensions_of_bonding": 3, "is_polar": false, "nearest_neighbours_Å": {"Zn–O": 1.91, "Ca–O": 2.27, "Zn–S": 2.38}, "neighbours": {"Ca": "2 O at 2.27 Å (112° apart) and 4 S (1 at 2.83, 1 at 2.89 and 2 at 2.97 Å) [CaO₂S₄ octahedron, angles 78 to 112°]", "Zn": "2 O at 1.91 and 1.98 Å (118° apart) and 2 S at 2.38 Å [ZnO₂S₂ tetrahedron, angles 103 to 118°]", "O": "2 Zn at 1.91 and 1.98 Å (117° apart) and 2 Ca at 2.27 Å", "S": "2 Zn at 2.38 Å (104° apart) and 4 Ca (1 at 2.83, 1 at 2.89 and 2 at 2.97 Å)"}, "shortest_distances_of_other_pairs_Å": {"Ca–Zn": 3.24, "Zn–Zn": 3.32, "Ca–Ca": 3.75}, "lowest_mixture_of_other_formulas": [{"formula": "CaO", "space_group": "Fm-3m", "share_of_atoms": 0.5, "formation_energy_eV_per_atom": -3.219, "structure_is_from": "the Materials Project"}, {"formula": "ZnS", "space_group": "F-43m", "share_of_atoms": 0.5, "formation_energy_eV_per_atom": -0.982, "structure_is_from": "the Materials Project"}], "energy_above_that_mixture_meV_per_atom": 24}, "measured": ["Measured on ZnCaOS (hexagonal, P63mc): band gap 3.7 eV.", "Measured on CaZnSO (P63mc): band gap 4.27 eV (powder, diffuse reflectance).", "Measured on ZnCaOS (hexagonal, P63mc): density 3.66 g/cm³ (calculated from lattice parameters).", "Measured on CaZnSO (P63mc): optical gap 4.5 eV (the peak of the host exciton's band, not its onset, at 10 K, by luminescence excitation spectroscopy, on a powder)."], "notes_on_the_results": {"notes": ["Through its 2 O and 4 S, Ca shares edges with 6 Ca and 3 Zn, and corners with 2 Ca (Ca–S–Ca 175°) and 6 Zn. Through its 2 O and 2 S, Zn shares edges with 3 Ca, and corners with 6 Ca and 4 Zn (Zn–O/S–Zn 104 to 117°).", "The formation energy is relative to fcc Ca, hcp Zn, O₂ molecules and orthorhombic S₈.", "Another structure of this formula, one from the Materials Project in space group P6_3mc, lies 19 meV per atom below the crystal. That structure has a formation energy of −2.095 eV per atom and 17.3 Å³ per atom, and is listed with 8 atoms in its primitive cell. On its own mesh of k-points, that structure's gap is 3.4 eV in r²SCAN. The Materials Project or the COD lists a sample in that space group.", "No moments survive from a start with parallel spins.", "The band gap is direct, at Γ."]}, "run_times": {"relaxation_and_ground_state": ["The learned potential PET-MAD, first guess at the structure, which DFT may not use (16 atoms): 16 s on 4 vCPUs (AMD EPYC).", "r²SCAN single point, 2 runs (16 atoms): 20 s (32 k-points, spin-polarised) and 20 s (140 k-points) on 4 vCPUs (AMD EPYC).", "r²SCAN relaxation (16 atoms, 32 k-points, 5 steps): 16 s on 4 vCPUs (AMD EPYC).", "r²SCAN single point with band energies (16 atoms, 32 k-points, bands at 80 k-points): 10 s on 16 vCPUs (AMD EPYC).", "r²SCAN single point with band energies (16 atoms, 32 k-points, bands at 4 k-points): 12 s on 4 vCPUs (AMD EPYC).", "Together these used 8.3 vCPU-minutes."]}}